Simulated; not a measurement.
{"formula": "CsNaMnCl4", "space_group": "P2_1/m", "property": "orbital make-up of the electronic states", "method": {"name": "r²SCAN+U+rVV10 (U = 1.7 eV on Mn), with Löwdin's projections of the states", "program": "our DFT code", "known_error": "In our tests on eleven compounds of Cr to Ni, VASP's U, which acts on other orbitals than our DFT code's, gave the d states 1 to 9 points more of the valence edge, in one made the lowest empty state another band's, and moved the d states' centre up by up to 0.4 eV and the anion's p down by up to 0.6 in the five where those were compared, while another choice of orbitals often changes a share by 10 to 60% of itself."}, "notes": ["Our DFT code projects the states on free atoms' orbitals, made orthogonal by Löwdin's method, and our own script averages over energy, so counts and shares are approximate.", "A shell's centre is the mean energy of the middle 80% of its filled states, over all its element's atoms, and its marks are the means around their 10% and 90% points. Its count includes its share of the bonds, so a formally empty shell has one too.", "Energies are from the valence-band top, and states are counted down to −12 eV, or −17 for Cs 5p and Cl 3p. A shell may have gaps between its marks, so its centre is a mean and needn't be a level. Weight in a distant band can pull a mark far out, and the centre too.", "The U lowers the filled states of the shell that it acts on and raises the empty ones, so these figures depend on its size.", "The shares of the highest filled and the lowest empty state are means over any states that are degenerate with them. Those within 0.3 eV can differ, since a flatter band nearby can outweigh that state.", "The rest of the states lies in shells that aren't named, such as most elements' outer s, or in no orbital, as between the atoms. At the lowest empty state it is so large that the named shells are a poor description. Most metals' empty p shells aren't projected on, so their neighbours' counts and shares take in part of that weight.", "The empty d shell of Cs isn't projected on, so the other atoms' shares take in part of that weight.", "These states are calculated without spin–orbit coupling, which would split Cs 5p.", "The remaining notes are on the crystal's structure and ground state.", "In our tests on five chlorides and bromides, the gap in r²SCAN with a U was up to 1.5 eV too narrow.", "r²SCAN+U+rVV10 can choose the wrong magnetic order, or give one to a crystal that really has none."], "values": {"filled_shells": {"Cs 5p": {"electrons_per_atom": 6.0, "centre_eV": -6.72, "lower_mark_eV": -6.8, "upper_mark_eV": -6.4}, "Mn 3d": {"electrons_per_atom": 5.2, "centre_eV": -2.45, "lower_mark_eV": -3.6, "upper_mark_eV": -0.4}, "Cl 3p": {"electrons_per_atom": 5.7, "centre_eV": -1.89, "lower_mark_eV": -3.3, "upper_mark_eV": -0.7}}, "shares_within_0.3_eV_of_the_valence_band_top_percent": {"Cl 3p": 67, "Mn 3d": 31, "the rest": 2}, "shares_within_0.3_eV_of_the_conduction_band_bottom_percent": {"Mn 3d": 78, "Cl 3p": 4, "the rest": 18}, "shares_of_the_highest_filled_state_percent": {"Cl 3p": 69, "Mn 3d": 30, "the rest": 1}, "shares_of_the_lowest_empty_state_percent": {"Mn 3d": 12, "Cl 3p": 3, "the rest": 85}}, "structure": {"cell": {"a": 6.64, "b": 7.047, "c": 9.236, "beta": 108.45}, "sites": [["Cs", "2e", 0.2557, 0.25, 0.4431], ["Na", "2e", 0.3046, 0.25, 0.9624], ["Mn", "2e", 0.7269, 0.25, 0.8313], ["Cl", "2e", 0.8814, 0.25, 0.6347], ["Cl", "2e", 0.974, 0.25, 0.0748], ["Cl", "4f", 0.4777, -0.0022, 0.7933]], "relaxed_in": "r²SCAN+U+rVV10 (U = 1.7 eV on Mn)", "starting_structure": "a calculated one from the Alexandria database"}, "ground_state": {"method": "r²SCAN+U+rVV10", "program": "our DFT code", "energy_above_hull_meV_per_atom": 90, "magnetic_order": "antiferromagnetic"}, "notes_on_the_results": {"notes": ["The highest energy at which Cs 5p holds most of the states is −6.56 eV, and the next band begins 2.80 eV above that."]}, "run_times": {"this_property": ["Our DFT code, r²SCAN+U+rVV10 single point with density of states (14 atoms, 48 k-points, 504-point k-mesh for the density of states, spin-polarised): 3.4 min on 16 vCPUs (Intel Xeon)."]}}